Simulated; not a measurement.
{"formula": "Pd2ZrIn", "space_group": "Fm-3m", "property": "optical response and colour of a metal", "method": {"name": "r²SCAN", "program": "dft", "known_error": "In our tests on 21 metals, its reflectance near 633 nm missed the measured one by 4 percentage points in the median, but by 19 to 28 in copper, TiN and AuAl₂, and in an earlier test by 38 in VN."}, "notes": ["The spectrum is that of independent particles, without local fields or spin–orbit coupling. The free electrons' damping isn't calculated, but taken as 0.1 eV. The transitions between bands are smeared by 0.1 eV, and their lifetimes, which would smooth peaks and dips, are left out.", "A reflectance is a flat surface's at normal incidence, and the colour is that of its mirror reflection in daylight. They and ε are means over polarisations. The film is free-standing and has that mean ε, and the sunlight is AM1.5G. The sphere is far smaller than the wavelength, and a value for a range is a mean over photon energy. The dip is the lowest clear local minimum from 390 to 750 nm, and its place is only rough.", "The lowest plasmon is taken as the first energy at which ε₁ rises through zero with an ε₂ under 2, or under 5 if that zero is sharp. The strongest peak of energy loss can lie far higher. Over 8 eV ε₁ often grazes zero, so the plasmon can be many eV wide, and another zero could have counted. Its energy hasn't been tested against measurement."], "structure": {"cell": {"a": 6.581}, "sites": [["Pd", "8c", 0.25, 0.25, 0.25], ["Zr", "4a", 0, 0, 0], ["In", "4b", 0.5, 0.5, 0.5]], "relaxed_in": "r²SCAN", "starting_structure": "a calculated one from the Materials Cloud three-dimensional crystals database, as copied in the data set Massive Atomic Diversity"}, "values": {"unscreened_plasma_energy_of_free_electrons_eV": 4.37, "lowest_plasmon_eV": 12.41, "interband_onset_eV": null, "reflectance_percent": {"450 nm": 36, "550 nm": 42, "633 nm": 36, "650 nm": 36}, "permittivity_at_633_nm": {"ε1": 3.6, "ε2": 9.4}, "dip_in_reflectance": {"wavelength_nm": 440, "reflectance_percent": 36}, "interband_ε2": {"0.5 eV": 45, "0.75 eV": 50, "1 eV": 34, "1.25 eV": 18, "1.5 eV": 12, "2 eV": 9.7, "3 eV": 11, "5 eV": 11}, "colour_CIELAB": {"L*": 69, "a*": -4, "b*": 4, "C*": 6}, "sunlight_absorbed_by_an_opaque_piece_percent": 46, "daylight_through_a_10_nm_film_percent": 37, "absorption_of_a_small_sphere_in_water_um2_per_um3": {"400 to 700 nm": 15, "700 to 1350 nm": 8.9}, "mean_interband_ε2_from_800_to_2500_nm": 31}, "ground_state": {"method": "r²SCAN", "program": "dft", "energy_above_hull_meV_per_atom": 0, "magnetic_order": "none"}, "notes_on_the_results": {"notes": ["The mean ε₁ first rises through zero at 1.80 eV, but with an ε₂ of 8.8 that is too damped to count as a plasmon. The lowest zero that is sharp, or has little loss, is the plasmon at 12.41 eV.", "Up to 8 eV, the mean ε₂ of the transitions between bands has local peaks of 12 at 2.2 eV, 15 at 3.6 eV and 16 at 4.7 eV. It is already over 1 at 0.3 eV, the lowest energy that is looked at, so no onset is given. A clear window, in which it stays under 1 just above the plasmon, is looked for only where the plasmon lies under 5 eV.", "Between 0.5 and 5 eV, a small sphere of it in water absorbs with its most prominent peak at 4.28 eV, where its cross-section for each volume is 37 μm² per μm³ and ε is 0.96 + 11i. By 5 eV that cross-section has risen further, to 48. The sphere's plasmon needs ε₁ near −3.5 and a small ε₂."]}, "run_times": {"this_property": ["r²SCAN single point with independent-particle optics (4 atoms, 1,024 k-points, 37 empty bands): 60 s on 4 vCPUs (AMD EPYC)."]}}